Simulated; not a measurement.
{"formula": "Rb2NaFeOF5", "space_group": "I4mm", "property": "Mössbauer parameters", "of": {"nucleus": "57Fe"}, "method": {"name": "r²SCAN", "program": "dft", "known_error": ""}, "notes": ["The parameters are for atoms at rest. Velocities are for the γ ray of 14.41 keV. They are calculated without the U, on the structure and in the magnetic order that r²SCAN+U gave. The splitting has the sign of eQVzz, for the excited level's tabulated quadrupole moment Q of +160 mb (Stone, IAEA, INDC(NDS)-0833, 2021).", "The isomer shift is against α-iron, at room temperature, from the density at the nucleus by a straight line that is fitted to the measured shifts of 37 sites. It puts iron(III) oxides about 0.1 mm/s too high, and high-spin iron(II) salts as much too low. A negative field opposes the moment. The field isn't given as a value for a crystal with a gap, or with O, S, F, Cl or Br, since in high-spin iron(III) salts the functional gives only about 55% of the measured one, and in high-spin iron(II) salts the orbital and dipolar parts, which are left out, can cancel most of it.", "The gradients are those of the magnetic state, whose order, uneven filling of the orbitals or slight distortion can give a site a gradient or an asymmetry that the structure's symmetry forbids.", "The remaining notes are on the crystal's structure and ground state.", "In our tests on five chlorides and bromides, the gap in r²SCAN with a U was up to 1.5 eV too narrow. We have tested no fluoride, whose gap may be several eV too narrow.", "r²SCAN+U can choose the wrong magnetic order, or give one to a crystal that really has none."], "caution": "The crystal's structure or ground state is in some doubt; see the notes after the results.", "values": {"sites": {"Fe": {"isomer_shift_mm_per_s": 0.2, "quadrupole_splitting_mm_per_s": -0.04, "Vzz_1e21_V_per_m2": -0.25, "asymmetry": 0.07, "Vzz_axis": "along c (towards a neighbouring O)", "contact_hyperfine_field_T": null, "spin_moment_in_atomic_sphere_μB": 2.91}}}, "structure": {"cell": {"a": 5.978, "c": 8.274}, "sites": [["Rb", "4b", 0, 0.5, 0], ["Na", "2a", 0, 0, 0.2475], ["Fe", "2a", 0, 0, 0.7393], ["O", "2a", 0, 0, 0.5388], ["F", "2a", 0, 0, 0.9705], ["F", "8c", 0.2304, 0.2304, 0.7535]], "relaxed_in": "r²SCAN+U (U = 2.5 eV on Fe)", "starting_structure": "a calculated one from the Open Quantum Materials Database"}, "ground_state": {"method": "r²SCAN+U", "program": "dft", "energy_above_hull_meV_per_atom": 84, "magnetic_order": "antiferromagnetic", "kind_of_order_is_decided_in_this_method": false}, "notes_on_the_results": {"notes": ["At Fe the calculation gives a contact hyperfine field of −28.6 T.", "By Löwdin's projections, Fe's d orbitals hold 5.83 electrons, and dxy + dx²−y² − (dxz + dyz)/2 − dz² is +0.09, with z along the axis of Vzz. These counts move charge from anions to cations, so they compare only between sites with like neighbours, and to about 0.03 electron. A positive imbalance makes Vzz more positive, but uneven p orbitals, which aren't counted, often outweigh it.", "The remaining notes are on the crystal's structure and ground state.", "The magnetic order is undecided, since the lowest states are too close to rank with confidence.", "The gap depends on the order: in r²SCAN+U and on the same k-points, another state, with a net moment of 4.0 μB per formula unit, has a gap that is 0.25 eV narrower.", "The electrons with a U may settle in several states, and this is the lowest that a search found in this cell."]}, "run_times": {"this_property": ["r²SCAN single point (20 atoms, 32 k-points, spin-polarised): 57 s on 4 vCPUs (Intel Xeon).", "r²SCAN single point, 2 runs (20 atoms, 150 k-points, spin-polarised): 56 to 89 s each on 16 vCPUs (Intel Xeon).", "r²SCAN single point with electric field gradients (20 atoms, 150 k-points, spin-polarised): 46 s on 16 vCPUs (Intel Xeon).", "Together these used 55 vCPU-minutes."]}}